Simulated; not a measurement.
{"formula": "ScCu6In6", "space_group": "Immm", "property": "orbital make-up of the electronic states", "method": {"name": "r²SCAN, with Löwdin's projections of the states", "program": "our DFT code", "known_error": "In our tests on 61 crystals, our DFT code and VASP agreed within 0.05 eV on a centre and 1 point on a share nine times in ten, but another choice of orbitals often changes a share by 10 to 60% of itself, and typically moves a centre by 0.1 eV, or by 0.3 for an early metal's d and 0.7 for a metal's p."}, "notes": ["Our DFT code projects the states on free atoms' orbitals, made orthogonal by Löwdin's method, and our own script averages over energy, so counts and shares are approximate.", "A shell's centre is the mean energy of the middle 80% of its filled states, over all its element's atoms, and its marks are the means around their 10% and 90% points. Its count includes its share of the bonds, so a formally empty shell has one too.", "Energies are from the Fermi level, and states are counted down to −12 eV, or −17 for Sc 3d, In 5s and In 5p. A shell may have gaps between its marks, so its centre is a mean and needn't be a level. Weight in a distant band can pull a mark far out, and the centre too.", "Densities of states are of both spins, and are converged to about 5%, except beside narrow peaks and in dips. Those at the Fermi level are averaged over about 0.1 eV, so beside a steep edge they take in its tail.", "The rest of the states lies in shells that aren't named, such as most elements' outer s, or in no orbital, as between the atoms. Most metals' empty p shells aren't projected on, so their neighbours' counts and shares take in part of that weight.", "The d shell of Sc is wide enough to take in part of the neighbours' states, so its weight in the filled states and at the Fermi level can be too high.", "These states are calculated without spin–orbit coupling, which would split In 5p."], "values": {"filled_shells": {"Sc 3d": {"electrons_per_atom": 2.0, "centre_eV": -1.65, "lower_mark_eV": -5.4, "upper_mark_eV": -0.3}, "Cu 3d": {"electrons_per_atom": 9.7, "centre_eV": -3.39, "lower_mark_eV": -4.4, "upper_mark_eV": -2.5}, "In 5s": {"electrons_per_atom": 1.2, "centre_eV": -5.99, "lower_mark_eV": -9.4, "upper_mark_eV": -1.7}, "In 5p": {"electrons_per_atom": 2.4, "centre_eV": -3.64, "lower_mark_eV": -7.9, "upper_mark_eV": -0.7}}, "states_at_the_fermi_level_per_eV_per_atom": 0.26, "mean_states_per_eV_per_atom_in_ranges_from_the_fermi_level": {"−1.5 to 0 eV": 0.37, "−0.3 to 0 eV": 0.27, "0 to 0.3 eV": 0.28, "0 to 1.5 eV": 0.29}, "shares_at_the_fermi_level_percent": {"In 5p": 43, "Sc 3d": 24, "Cu 3d": 12, "In 5s": 10, "the rest": 12}, "states_at_the_fermi_level_per_eV_per_atom_of_its_element": {"Sc 3d": 0.79, "Cu 3d": 0.066, "In 5s": 0.055, "In 5p": 0.24}}, "structure": {"cell": {"a": 5.383, "b": 9.034, "c": 9.1}, "sites": [["Sc", "2a", 0, 0, 0], ["Cu", "4h", 0, 0.2582, 0.5], ["Cu", "8k", 0.25, 0.25, 0.25], ["In", "4g", 0, 0.3343, 0], ["In", "4i", 0, 0, 0.3375], ["In", "4j", 0.5, 0, 0.174]], "relaxed_in": "r²SCAN", "starting_structure": "a calculated one from the Alexandria database"}, "ground_state": {"method": "r²SCAN", "program": "our DFT code", "energy_above_hull_meV_per_atom": 24, "magnetic_order": "none"}, "notes_on_the_results": {"notes": ["Within 1.5 eV of the Fermi level the density of states, per eV and atom and averaged over about 0.1 eV, is highest (0.49) at the upper end of that range. Within 1.5 eV of the Fermi level it is lowest (0.25) at +0.90 eV."]}, "run_times": {"this_property": ["Our DFT code, r²SCAN single point with density of states (13 atoms, 8×8×8 k-mesh, 14×14×14 k-mesh for the density of states): 63 s on 16 vCPUs (AMD EPYC)."]}}